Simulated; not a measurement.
{"formula": "Cs2H2SiP4O14", "space_group": "P-1", "property": "spin–orbit splittings at the band edges", "method": {"name": "r²SCAN with spin–orbit coupling", "program": "dft", "known_error": "In our tests on 11 semiconductors with no atom heavier than tellurium, r²SCAN's split-off energies were typically 5% under the measured ones (in Carrier and Wei, arXiv:cond-mat/0403409), while its gaps are usually too narrow, and its spin splittings have had only one test against measurement (Sakano et al., arXiv:1205.3005)."}, "notes": ["The bands, and so the gap, were made self-consistent with spin–orbit coupling, with no atom moved.", "The crystal has an inversion, which with time reversal keeps every level twofold, so no band's spins are split.", "Coordinates of k are in the reciprocal axes of the conventional cell.", "The remaining notes are on the crystal's structure and ground state.", "The gap in r²SCAN is typically 20 to 30% too narrow, by our tests."], "structure": {"cell": {"a": 9.153, "b": 9.254, "c": 9.542, "alpha": 94.78, "beta": 111.03, "gamma": 112.84}, "sites": [["Cs", "2i", 0.2876, 0.2595, 0.4631], ["Cs", "2i", 0.3072, 0.6716, 0.7814], ["H", "2i", 0.0221, 0.753, 0.3706], ["H", "2i", 0.4229, 0.0674, 0.8131], ["Si", "1a", 0, 0, 0], ["Si", "1c", 0, 0.5, 0], ["P", "2i", 0.1909, 0.1223, 0.8007], ["P", "2i", 0.2061, 0.6525, 0.3527], ["P", "2i", 0.2562, 0.8588, 0.1422], ["P", "2i", 0.2601, 0.3557, 0.0635], ["O", "2i", 0.0673, 0.1464, 0.6644], ["O", "2i", 0.0823, 0.6828, 0.4153], ["O", "2i", 0.0973, 0.517, 0.201], ["O", "2i", 0.1051, 0.9942, 0.8757], ["O", "2i", 0.1395, 0.4238, 0.9664], ["O", "2i", 0.1397, 0.9408, 0.1403], ["O", "2i", 0.1501, 0.2029, 0.1003], ["O", "2i", 0.1548, 0.6963, 0.0195], ["O", "2i", 0.3041, 0.8161, 0.3082], ["O", "2i", 0.3121, 0.0781, 0.7482], ["O", "2i", 0.3154, 0.2869, 0.9375], ["O", "2i", 0.3347, 0.6205, 0.4749], ["O", "2i", 0.4224, 0.4698, 0.1988], ["O", "2i", 0.4225, 0.964, 0.1335]], "relaxed_in": "r²SCAN", "starting_structure": "a measured one from the Crystallography Open Database"}, "values": {"r²SCAN_gap_without_the_coupling_eV": 6.04, "r²SCAN_gap_with_the_coupling_eV": 6.04, "valence_top_at": "zone-boundary point k = (0, 0, 0.5)", "conduction_bottom_at": "Γ", "valence_spin_splitting_meV": 0, "valence_spin_splitting_coefficient_α_eV_Å": 0, "conduction_spin_splitting_meV": 0, "conduction_spin_splitting_coefficient_α_eV_Å": 0}, "ground_state": {"method": "r²SCAN", "program": "dft", "energy_above_hull_meV_per_atom": 0, "magnetic_order": "none"}, "notes_on_the_results": {"notes": ["Without the coupling, neither edge is a threefold level that lies clear of the other bands, so no split-off energy is given."]}, "run_times": {"this_property": ["r²SCAN+SOC single point with band energies (46 atoms, 3×3×3 k-mesh, with a search for the band edges over many further k-points): 70 s on 16 vCPUs (AMD EPYC)."]}}